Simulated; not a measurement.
{"formula": "Y2Fe2Si2C", "space_group": "C2/m", "property": "Raman spectrum", "method": {"name": "harmonic modes at Γ, from force constants by displacements in r²SCAN", "program": "The DFT code, with our own scripts for the modes and their symmetries", "known_error": "In our tests on 8 metals, half of 23 measured Raman lines were met within 2.1%, but three were 13 to 15% off."}, "notes": ["Only a few kinds of bond are examined in naming a mode's motion, so it may also stretch others.", "The lines' areas aren't calculated.", "The magnetic order has less symmetry than the atoms, and the modes are averaged over its domains, so any splitting that it causes is left out.", "Scattering by magnons is left out.", "The k-points can move a metal's low modes far: in our tests a denser mesh raised one by half in one metal, and made a large imaginary one real in another.", "The remaining notes are on the crystal's structure and ground state.", "r²SCAN can give a metal moments that are too large, or that the real one lacks, and can choose the wrong order."], "caution": "Some of these results are doubtful; see the notes after them.", "structure": {"cell": {"a": 10.711, "b": 3.938, "c": 6.812, "beta": 130.12}, "sites": [["Y", "4i", 0.4413, 0, 0.707], ["Fe", "4i", 0.2007, 0, 0.0978], ["Si", "4i", 0.1595, 0, 0.7143], ["C", "2a", 0, 0, 0]], "relaxed_in": "r²SCAN", "starting_structure": "a calculated one from the Materials Project"}, "values": {"lines_allowed_by_symmetry": 9, "strongest_line_cm-1": null, "strongest_line_percent_of_area": null, "strongest_line_efficiency_1e-9_per_cm_per_sr": null, "total_efficiency_1e-9_per_cm_per_sr": null, "lines": [{"frequency_cm-1": 139, "symmetry": "Ag", "kinetic_energy_and_motion": "Y 87%"}, {"frequency_cm-1": 160, "symmetry": "Bg", "kinetic_energy_and_motion": "Y 99%"}, {"frequency_cm-1": 181, "symmetry": "Ag", "kinetic_energy_and_motion": "Y 88%"}, {"frequency_cm-1": 194, "symmetry": "Bg", "kinetic_energy_and_motion": "Fe 73%, Si 26%; turns Fe₂C groups"}, {"frequency_cm-1": 204, "symmetry": "Ag", "kinetic_energy_and_motion": "Fe 84%, Si 16%; turns Fe₂C groups"}, {"frequency_cm-1": 259, "symmetry": "Ag", "kinetic_energy_and_motion": "Si 64%, Y 22%"}, {"frequency_cm-1": 317, "symmetry": "Ag", "kinetic_energy_and_motion": "Si 77%, Fe 20%; stretches Fe–Si"}, {"frequency_cm-1": 356, "symmetry": "Ag", "kinetic_energy_and_motion": "Fe 78%, Si 21%; stretches Fe–C symmetrically"}, {"frequency_cm-1": 406, "symmetry": "Bg", "kinetic_energy_and_motion": "Si 74%, Fe 26%; stretches Fe–Si"}], "optical_modes_by_where_symmetry_allows_them": {"Raman": "6Ag + 3Bg", "infrared": "3Au + 6Bu"}}, "ground_state": {"method": "r²SCAN", "program": "dft", "energy_above_hull_meV_per_atom": 0, "magnetic_order": "antiferromagnetic"}, "notes_on_the_results": {"notes": ["In r²SCAN the crystal has no gap, so any laser would be in resonance.", "A separate calculation of its harmonic spectrum, by frozen waves, found no imaginary mode at its own wavevectors.", "The remaining notes are on the crystal's structure and ground state.", "In its magnetic order, a distortion shifts atoms by up to 0.02 Å, which is averaged out in the structure that is given."]}, "run_times": {"this_property": ["r²SCAN finite-difference Γ-point phonons with their ground state (14 atoms, 486 k-points, spin-polarised): 74 min on 16 vCPUs (AMD EPYC)."]}}